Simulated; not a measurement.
{"formula": "Nb2V3Ni", "space_group": "R-3m", "property": "orbital make-up of the electronic states", "method": {"name": "r²SCAN, with Löwdin's projections of the states", "program": "our DFT code", "known_error": "In our tests on 61 crystals, our DFT code and VASP agreed within 0.05 eV on a centre and 1 point on a share nine times in ten, but another choice of orbitals often changes a share by 10 to 60% of itself, and typically moves a centre by 0.1 eV, or by 0.3 for an early metal's d and 0.7 for a metal's p."}, "notes": ["Our DFT code projects the states on free atoms' orbitals, made orthogonal by Löwdin's method, and our own script averages over energy, so counts and shares are approximate.", "A shell's centre is the mean energy of the middle 80% of its filled states, over all its element's atoms, and its marks are the means around their 10% and 90% points. Its count includes its share of the bonds, so a formally empty shell has one too.", "Energies are from the Fermi level, and states are counted down to −12 eV, or −17 for Nb 4d and V 3d. A shell may have gaps between its marks, so its centre is a mean and needn't be a level. Weight in a distant band can pull a mark far out, and the centre too.", "Densities of states are of both spins, and are converged to about 5%, except beside narrow peaks and in dips. Those at the Fermi level are averaged over about 0.1 eV, so beside a steep edge they take in its tail.", "The rest of the states lies in shells that aren't named, such as most elements' outer s, or in no orbital, as between the atoms. Most metals' empty p shells aren't projected on, so their neighbours' counts and shares take in part of that weight."], "caution": "The crystal's structure or ground state is in some doubt; see the notes after the results.", "values": {"filled_shells": {"Nb 4d": {"electrons_per_atom": 4.3, "centre_eV": -1.96, "lower_mark_eV": -3.8, "upper_mark_eV": -0.5}, "V 3d": {"electrons_per_atom": 4.0, "centre_eV": -1.66, "lower_mark_eV": -3.6, "upper_mark_eV": -0.4}, "Ni 3d": {"electrons_per_atom": 8.7, "centre_eV": -2.66, "lower_mark_eV": -3.6, "upper_mark_eV": -1.2}}, "states_at_the_fermi_level_per_eV_per_atom": 1.09, "mean_states_per_eV_per_atom_in_ranges_from_the_fermi_level": {"−1.5 to 0 eV": 1.25, "−0.3 to 0 eV": 1.14, "0 to 0.3 eV": 1.23, "0 to 1.5 eV": 0.91}, "shares_at_the_fermi_level_percent": {"V 3d": 48, "Nb 4d": 31, "Ni 3d": 14, "the rest": 7}, "states_at_the_fermi_level_per_eV_per_atom_of_its_element": {"Nb 4d": 1.02, "V 3d": 1.05, "Ni 3d": 0.89}}, "structure": {"cell": {"a": 4.909, "c": 12.487}, "sites": [["Nb", "6c", 0, 0, 0.3719], ["V", "9d", 0.5, 0, 0.5], ["Ni", "3a", 0, 0, 0]], "relaxed_in": "r²SCAN", "starting_structure": "a calculated one from the Alexandria database"}, "ground_state": {"method": "r²SCAN", "program": "our DFT code", "energy_above_hull_meV_per_atom": 42, "magnetic_order": "none"}, "notes_on_the_results": {"notes": ["Within 1.5 eV of the Fermi level the density of states, per eV and atom and averaged over about 0.1 eV, is highest (1.72) at the lower end of that range. Within 1.5 eV of the Fermi level it is lowest (0.38) at +1.15 eV.", "The remaining notes are on the crystal's structure and ground state.", "Another structure of this formula, one built by analogy with a form of Nb₂Mn₃Ni, in space group P6_3/mmc, lies 20 meV per atom below the crystal."]}, "run_times": {"this_property": ["Our DFT code, r²SCAN single point with density of states (6 atoms, 9×9×9 k-mesh, 16×16×16 k-mesh for the density of states): 10 s on 16 vCPUs (AMD EPYC)."]}}